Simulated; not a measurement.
{"formula": "NiSi", "space_group": "Pnma", "property": "Seebeck coefficient against doping and temperature", "of": {"carriers": "electrons"}, "method": {"name": "Boltzmann equation at a constant relaxation time, on HSE06's bands with spin–orbit coupling, as our own script fitted them to its levels and r²SCAN's", "program": "The DFT code and BoltzTraP2 26.3.1", "known_error": "In our tests on five undoped semimetals at 300 K, it had the wrong sign in two, and missed the measured coefficients by 8 to 79 μV/K, while it gave another, Fe₂VAl, a false gap of about 1 eV. In later tests with the DFT code on ScAs and WSi₂, whose bands overlap by over 1 eV, it had the right signs, and missed their small coefficients by up to 7 μV/K. Our only test on a doped crystal whose bands overlap by over 0.1 eV in r²SCAN was Cu₃SbSe₄, which is really a semiconductor, and there it missed measured coefficients by up to 370 μV/K."}, "notes": ["Each mass is that of one parabolic band with as many electrons and the same conductivity or Seebeck coefficient. Those are of the electrons alone, and count the undoped crystal's own among them.", "The values without an axis are for grains of all orientations side by side.", "While one sign of carrier conducts, the coefficient depends on how the relaxation time changes with energy, and not on its length. The second set of values has scattering in proportion to the density of states, which in doped crystals missed measurements by more, nearly always falling short, and sometimes had the wrong sign. Among undoped semimetals it had the measured sign in CoSi, NbP, NbAs, TaAs and ScAs, but on r²SCAN's bands not in Fe₂VAl.", "Doping only moves the Fermi level in the static crystal's bands, which is crude at 10²¹ per cm³. Phonon drag and polarons are left out, and whether the crystal can be so doped or so heated isn't calculated."], "caution": "Some of these results are doubtful; see the notes after them.", "structure": {"cell": {"a": 5.104, "b": 3.354, "c": 5.558}, "sites": [["Ni", "4c", 0.0078, 0.25, 0.1888], ["Si", "4c", 0.1787, 0.25, 0.5841]], "relaxed_in": "r²SCAN", "starting_structure": "a measured one from the Crystallography Open Database"}, "values": {"seebeck_coefficient_microvolt_per_K": null}, "ground_state": {"method": "r²SCAN", "program": "dft", "energy_above_hull_meV_per_atom": 0, "magnetic_order": "none"}, "notes_on_the_results": {"notes": ["The interpolation misses further points by about 54 meV and puts a band edge 110 meV beyond every calculated level, which is more than our check allows. So the figures are only a guide, and aren't counted as this crystal's values.", "The bands are r²SCAN's, corrected by a fit to HSE06's own levels at 65 k-points. Near the edges the fit misses a point that is left out of it by about 19 meV, on average.", "The bands have an overlap of 2.52 eV, against an overlap of 1.94 eV in r²SCAN with spin–orbit coupling. A narrow gap or an overlap can change much with the method, and these results with it. HSE06 was made self-consistent on a thin k-mesh, which can widen a narrow gap by about 0.05 eV.", "Within 0.3 eV of their bottom, the conduction bands have minima at a point near k = (0, 0.4, 0.1) (4 valleys). Here k is in the reciprocal axes of the conventional cell. Near the valence band's top the fit misses one of HSE06's own levels by 26 meV. Valleys with a barrier of under 15 meV between them count as one.", "BoltzTraP2 interpolated the bands from 738 k-points that symmetry leaves distinct, and misses further points in and around the overlap by about 54 meV.", "If the real crystal has a gap, even HSE06 may leave it too narrow or closed, since the structure was relaxed without one, which can move the bonds that set it.", "The undoped crystal's own electrons and holes change the coefficient by 10 μV/K or more up to 10²¹ per cm³ at 300 K, up to 10²¹ at 600 K and up to 10²¹ at 900 K, and the second set's often at heavier doping and lower temperature too. Those values hang on the overlap, and on giving electrons and holes the same relaxation time.", "The undoped values hang on the overlap, and the coefficient above all on the assumption that electrons and holes have the same relaxation time.", "The highest power factor is sought among the dopings of 10¹⁷ to 10²¹ per cm³ that give the coefficient the carriers' own sign, and leave the Fermi level within 0.5 eV of the overlap. At 300, 600 and 900 K it is still rising at one of those limits. At 300, 600 and 900 K its coefficient is under 100 μV/K in size, so the carriers' own conduction of heat would leave a poor thermoelectric.", "The remaining notes are on the crystal's structure and ground state.", "Learned potentials relaxed some other structures of this formula and put them higher, and DFT didn't calculate them, so one may still be lower."]}, "run_times": {"this_property": ["r²SCAN+SOC single point with band energies, 10 runs (8 atoms, 540 k-points): from 10 s (bands at 43 k-points) to 21 s (bands at 150 k-points) on 16 vCPUs (AMD EPYC), summing to 2.5 min.", "Gaussian-process model of a hybrid's correction to the bands, 4 runs: 1 s each on 4 vCPUs (Intel Xeon), summing to 4 s.", "HSE06+SOC single point with band energies, 3 runs (8 atoms, 54 k-points, light settings): from 4.4 min (bands at 19 k-points) to 4.8 min (bands at 15 k-points) on 16 vCPUs (AMD EPYC), summing to 14 min.", "BoltzTraP2, band interpolation and Boltzmann transport (8 atoms, 14 bands, 738 irreducible k-points): 44 s on 4 vCPUs (Intel Xeon).", "BoltzTraP2, band interpolation and search for valleys (8 atoms, 14 bands, 738 irreducible k-points): 36 s on 4 vCPUs (Intel Xeon).", "Together these used 4.4 vCPU-hours."]}}